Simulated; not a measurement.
{"subject": "Diffusion of one Mn adatom on TiN(111), with a full layer of O in the places of the next N", "series": ["Adatoms on TiN(111), with a full layer of O in the places of the next N, in which the adatom changes"], "substrate": "The cell has Ti₄₈N₃₆O₂₄ and one adatom, in 10.35 × 10.35 Å at 120°, and is 24.7 Å high. The slab was cut from the bulk crystal, with 7 atomic layers, of which 4 are Ti. The lowest 3 are held at the bulk's places. A held layer of O covers its back. Its lattice constants are r²SCAN+rVV10's. The full, ordered layer is an idealised ending. The clean slab was relaxed in each semilocal method, also from one random shake, which found nothing lower by over 0.02 eV.", "method": {"r²SCAN+rVV10": "Plane-wave PAW in the DFT code, with a cutoff of 570 eV (the middle of a smooth one), 3 × 3 k-points centred on Γ, Gaussian smearing of 0.15 eV extrapolated to zero, and a dipole correction. Spin is collinear, with a free moment. Each site and saddle is converged to 0.03 eV/Å on DFT's own forces, and each saddle's DFT curvature along its path is negative or nearly zero, unless a doubt says otherwise. Forces had an SCF tolerance of 1e-6 eV an atom, which is looser than the default. Each energy had the default, and the program's search for lower electronic states.", "rev-vdW-DF2": "Converged in the same way in the same cell, with a cutoff of 510 eV. r²SCAN+rVV10's points didn't give its barriers, so it had a search of its own, from those paths.", "RPBE": "Converged in the same way in the same cell, with a cutoff of 510 eV. Its points began at r²SCAN+rVV10's, and it had no search of its own for other sites or paths.", "search": "The learned potential PET-MAD-S v1.6.0 and then PET-OMat-S v1.0.0, corrected to this case's 28 r²SCAN+rVV10 points, proposed the structures. From 6 unlike places it found 2 sites and traced 2 paths between sites. Exchange with the surface's atoms isn't covered. Every energy here is DFT's, but which sites a saddle joins, and the stability of each point in other directions, rest on that corrected potential.", "left_out": "The energies have no zero-point or thermal part, and no spin–orbit coupling. The cell is neutral, and the surface has no defects but those named."}, "known_errors": ["Against 87 measured barriers on flat faces, mostly of metals, r²SCAN+rVV10's median error is 26% (0.08 eV), more often too high than too low, which misses our mark of 20%. Between cases that share an adatom or a substrate and differ by over 0.1 eV, it has the right order in 169 of 186 pairs, with a mean error of 47% of the mean difference. The measurements have errors too, and those of different laboratories sometimes differ severalfold. Only 9 of them aren't on metals (Ge(001), Si(001), TiO2(110), graphene), and there the median error is 31% (0.09 eV), or 26% in PBEsol.", "Against 26 measured adsorption energies of metal atoms, nearly all on metals, r²SCAN+rVV10's median error is 26% (0.53 eV; always guessing the measured median gives 15%), and it binds too strongly in 21. That misses our mark of 10%.", "A harder search from other starts, begun on another potential, was made for 19 random cases of this sort (4 slower ones, on the less symmetric faces above all, had not ended, and may do worse). It changed 1 of 18 barriers by over 0.03 eV (+0.12 eV), and 3 more had a value in only one of the searches. Rearranged structures are only met by chance, and it met one over 0.1 eV below the usual search's lowest in 4 of those cases. In one its lowest site was 0.1 eV (3%) lower.", "Thicker or wider slabs of this sort weren't tried with an adatom."], "meanings": "An adsorption energy is from the clean slab and the free atom, and is negative where the atom binds. A barrier for hopping is the highest saddle on the lowest route that was found from the adatom's lowest site to a copy of it, less that site's energy. A structure counts as rearranged, and not as a site, if an atom of the slab has left its place, or if the adatom lies over 2 Å below where it would touch the slab from above (by covalent radii).", "energies_eV": {"barrier for hopping, in the easiest direction": {"r²SCAN+rVV10": 0.399, "RPBE": 0.405}, "adsorption energy": {"r²SCAN+rVV10": -2.724, "rev-vdW-DF2": -2.659, "RPBE": -2.075}}, "not_found": ["rev-vdW-DF2 has no barrier for hopping in the easiest direction, as it didn't converge on a saddle at the top of the path."], "agreement_between_methods": ["The barrier for hopping spans 0.006 eV among these 2 methods, or 1% of their mean size.", "The adsorption energy spans 0.649 eV among these 3 methods, or 26% of their mean size.", "They agree on the sign of each energy that more than one of them gives."], "rates_per_second": {"about": "At 25, 100, 250 and 400 °C, for crossing one copy of that saddle from the site that its barrier counts from, by transition-state theory with no tunnelling or recrossing. Every method takes r²SCAN+rVV10's prefactors, which treat the adatom alone, on a held slab, as a quantum harmonic oscillator. The prefactors haven't been checked against measurements, and an error of 0.1 eV in a barrier changes a rate 49-fold at 25 °C and 5.6-fold at 400 °C.", "hopping, in the easiest direction": {"prefactor": "9.1e12, 8.9e12, 8.7e12, 8.6e12 (from vibrations of 5.6, 5.6 and 6.3 THz at the site, and 4.5 and 5.1 THz across the saddle)", "r²SCAN+rVV10": "1.6e6, 3.6e7, 1.2e9, 8.9e9", "RPBE": "1.3e6, 3.0e7, 1.1e9, 8.0e9", "fastest_over_slowest": "1.3, 1.2, 1.1, 1.1"}}, "routes_in_r²SCAN+rVV10": {"barrier for hopping, in the easiest direction": "Routes of this height span the whole plane. On the corrected potential one of them has 2 moves, of 1.7 and 1.7 Å, and advances by (-2.6, -1.5) Å."}, "sites_and_saddles_in_r²SCAN+rVV10": {"lowest site": {"nearest_neighbours_A": "3 O at 2.01, 3 Ti at 2.91", "height_over_the_clean_slab's_outermost_atom_A": 1.26, "most_displaced_atom_of_the_slab": "O, by 0.15 Å", "adatom's_Bader_charge_e": 1.36, "adatom's_Hirshfeld_moment_muB": 4.61, "cell's_moment_muB": 4.74, "change_in_the_work_function_eV": -1.52, "atoms_around_the_adatom_A": "Mn 0.00 0.00 0.00; O 0.83 1.44 -1.12; O 0.83 -1.44 -1.12; O -1.67 0.00 -1.12; Ti 1.77 0.00 -2.30; Ti -0.89 1.53 -2.30; Ti -0.89 -1.53 -2.30; N 0.00 0.00 -3.45; O -1.72 2.99 -1.24; O 3.45 0.00 -1.24; O -1.72 -2.99 -1.24; Ti -3.42 0.00 -2.18; Ti 1.71 -2.96 -2.18; Ti 1.71 2.96 -2.18"}, "saddle of the hop": {"energy_over_the_lowest_site_eV": 0.399, "nearest_neighbours_A": "2 O at 2.06, 1 Ti at 2.81", "height_over_the_clean_slab's_outermost_atom_A": 1.59, "most_displaced_atom_of_the_slab": "Ti, by 0.20 Å", "adatom's_Bader_charge_e": 1.02, "adatom's_Hirshfeld_moment_muB": 5.34, "cell's_moment_muB": 5.56, "change_in_the_work_function_eV": -0.86, "adatom's_rough_share_of_the_motion_along_the_path": 0.95, "atoms_around_the_adatom_A": "Mn 0.00 0.00 0.00; O -1.14 0.86 -1.49; O 1.32 -0.56 -1.49; Ti -0.35 -0.61 -2.72; O -1.18 -2.04 -1.56; O 1.36 2.36 -1.55; Ti -0.35 2.41 -2.55; Ti 2.27 0.91 -2.55; N 0.53 0.92 -3.79; Ti -2.92 0.91 -2.52; Ti 2.25 -2.07 -2.52; O -3.77 -0.59 -1.57; O 1.37 -3.56 -1.57"}, "other site 1": {"energy_over_the_lowest_site_eV": 0.261, "nearest_neighbours_A": "3 O at 2.09, 1 Ti at 2.61", "height_over_the_clean_slab's_outermost_atom_A": 1.42, "most_displaced_atom_of_the_slab": "Ti, by 0.27 Å", "adatom's_Bader_charge_e": 1.21, "adatom's_Hirshfeld_moment_muB": 4.97, "cell's_moment_muB": 5.16, "change_in_the_work_function_eV": -1.19, "atoms_around_the_adatom_A": "Mn 0.00 0.00 0.00; O -0.82 1.41 -1.31; O 1.63 0.00 -1.31; O -0.82 -1.41 -1.31; Ti 0.00 0.00 -2.61; O -3.42 0.00 -1.39; O 1.71 2.96 -1.39; O 1.71 -2.96 -1.39; Ti -0.02 2.99 -2.34; Ti -2.58 1.51 -2.34; Ti 2.60 1.48 -2.34; Ti -2.58 -1.51 -2.34; Ti -0.02 -2.99 -2.34; Ti 2.60 -1.48 -2.34; N 0.88 1.52 -3.62; N -1.75 0.00 -3.62; N 0.88 -1.52 -3.62"}}, "in_the_other_searches": {"rev-vdW-DF2": {"lowest site": {"nearest_neighbours_A": "3 O at 2.00, 3 Ti at 2.87", "size_of_the_adatom's_moment_muB": 4.37}}}, "clean_surface": {"work_function_eV": {"r²SCAN+rVV10": 5.64, "rev-vdW-DF2": 5.91, "RPBE": 5.61}, "top_layer's_d_band_centre_from_the_Fermi_level_eV": {"r²SCAN+rVV10": {"Ti": 0.68}}}, "free_atom": {"moment_muB": {"r²SCAN+rVV10": 5.0, "rev-vdW-DF2": 5.0, "RPBE": 5.0}}, "run_times": ["r²SCAN+rVV10 relaxation of a clean slab (108 atoms): 578 s on 16 vCPUs (AMD EPYC).", "search for sites and paths on the learned potential PET-MAD-S v1.6.0 (109 atoms): 117 s on 8 vCPUs (Intel Xeon).", "r²SCAN+rVV10 single points that steer the search in the DFT code, 4 runs (109 atoms): 285 to 951 s each on 16 vCPUs (AMD EPYC, Intel Xeon, Intel Xeon 6975P-C, Intel Xeon Platinum 8259CL).", "search for sites and paths on the learned potential PET-MAD-S v1.6.0, corrected to the DFT points so far (109 atoms): 139 s on 8 vCPUs (AMD EPYC).", "search for sites and paths on the learned potential PET-OMat-S v1.0.0, corrected to the DFT points so far, 7 runs (109 atoms): 173 to 315 s each on 8 vCPUs (AMD EPYC).", "r²SCAN+rVV10 points that settle a minimum, and its search for lower states, in the DFT code, 2 runs (109 atoms): 883 to 1,131 s each on 16 vCPUs (AMD EPYC, AMD EPYC 9755).", "r²SCAN+rVV10 points that settle a saddle, and its search for lower states, in the DFT code (109 atoms): 4,888 s on 16 vCPUs (AMD EPYC).", "r²SCAN+rVV10 single point of a clean slab, with the search for lower states, in the DFT code (108 atoms): 621 s on 16 vCPUs (AMD EPYC).", "r²SCAN+rVV10 states of a free atom in the DFT code (1 atoms): 38 s on 8 vCPUs (AMD EPYC).", "r²SCAN+rVV10 single points for the adatom's vibrations in the DFT code, 2 runs (109 atoms): 828 to 3,942 s each on 16 vCPUs (AMD EPYC, Intel Xeon).", "rev-vdW-DF2 relaxation of a clean slab, 2 runs (108 atoms): 31 to 286 s each on 16 vCPUs (AMD EPYC).", "rev-vdW-DF2 single point of a clean slab, with the search for lower states, in the DFT code (108 atoms): 261 s on 16 vCPUs (AMD EPYC).", "rev-vdW-DF2 states of a free atom in the DFT code (1 atoms): 78 s on 8 vCPUs (Intel Xeon).", "rev-vdW-DF2 points that settle a minimum, and its search for lower states, in the DFT code, 2 runs (109 atoms): 361 to 738 s each on 16 vCPUs (AMD EPYC, Intel Xeon).", "rev-vdW-DF2 points that settle a saddle, and its search for lower states, in the DFT code, 4 runs (109 atoms): 731 to 1,387 s each on 16 vCPUs (AMD EPYC, Intel Xeon).", "rev-vdW-DF2 single points that steer the search in the DFT code (109 atoms): 197 s on 16 vCPUs (AMD EPYC).", "RPBE relaxation of a clean slab, 2 runs (108 atoms): 24 to 261 s each on 16 vCPUs (AMD EPYC).", "RPBE single point of a clean slab, with the search for lower states, in the DFT code (108 atoms): 226 s on 16 vCPUs (AMD EPYC).", "RPBE states of a free atom in the DFT code (1 atoms): 37 s on 8 vCPUs (Intel Xeon).", "RPBE points that settle a minimum, and its search for lower states, in the DFT code, 2 runs (109 atoms): 359 to 1,106 s each on 16 vCPUs (Intel Xeon).", "RPBE points that settle a saddle, and its search for lower states, in the DFT code (109 atoms): 2,343 s on 16 vCPUs (AMD EPYC)."]}